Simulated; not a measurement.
{"formula": "Cs2SrPbCl6", "space_group": "Fm-3m", "property": "refractive index and optical absorption", "method": {"name": "r²SCAN with spin–orbit coupling, by independent particles, with the shift that would give HSE06's gap without the coupling, and without excitons, local fields or phonons", "program": "dft", "known_error": "In our tests it missed 15 measured gaps of compounds of Tl, Pb or Bi by 0.4 eV on average, mostly too low, and eight refractive indices were 4% too high."}, "notes": ["Each transition is smeared by 0.1 eV, which limits how well an onset is placed.", "In our tests on five halides of Tl or Pb, HSE06's gap with the coupling was 0.4 to 1.0 eV narrower than the measured one.", "The remaining notes are on the crystal's structure and ground state.", "Without spin–orbit coupling, the gap in r²SCAN+rVV10 of a halide of Tl or Pb is typically about 10% too narrow.", "With spin–orbit coupling a gap in r²SCAN+rVV10 is usually too narrow, so it needn't be nearer the real one than the gap without."], "structure": {"cell": {"a": 11.267}, "sites": [["Cs", "8c", 0.25, 0.25, 0.25], ["Sr", "4a", 0, 0, 0], ["Pb", "4b", 0.5, 0.5, 0.5], ["Cl", "24e", 0.2494, 0, 0]], "relaxed_in": "r²SCAN+rVV10", "starting_structure": "a calculated one from the Alexandria database"}, "values": {"refractive_index_at_long_wavelengths": 1.72, "electronic_permittivity": 2.97, "refractive_index_at_589_nm": 1.76, "abbe_number": 27, "onset_of_direct_absorption_at_1_per_μm_eV": 4.47, "onset_above_band_gap_eV": 0.0, "onset_of_direct_absorption_at_10_per_μm_eV": 4.61, "direct_absorption_at_589_nm_per_μm": 0, "efficiency_of_an_ideal_solar_cell_0.5_μm_thick_by_direct_absorption_percent": 0.0}, "ground_state": {"method": "r²SCAN+rVV10", "program": "dft", "energy_above_hull_meV_per_atom": 39, "magnetic_order": "none"}, "notes_on_the_results": {"notes": ["Every transition is moved up by 0.49 eV, which without the coupling would make the least direct gap 5.27 eV, as in HSE06. The coupling narrows r²SCAN's least direct gap by 0.80 eV, to 3.97 eV, which the shift makes 4.47 eV. It narrows r²SCAN's band gap by 0.80 eV, and the same change turns the 5.27 eV in HSE06 into 4.47 eV.", "Up to 11 eV, the mean ε₂, smoothed by 0.1 eV, has peaks of 1.8 at 4.8 eV, 3.0 at 6.4 eV and 3.9 at 8.4 eV.", "Without the coupling, by the same functional and shift, absorption would reach 1 per μm at 5.27 eV, which is at its band gap of 5.27 eV; the index at 589 nm would be 1.74; the Abbe number would be 31.4; a film's efficiency would be 0.0%."]}, "run_times": {"this_property": ["r²SCAN single point, 2 runs (10 atoms): 8 s (3×3×3 k-mesh) and 9 s (5×5×5 k-mesh) on 4 vCPUs (Intel Xeon).", "r²SCAN single point with band energies, 2 runs (10 atoms, 3×3×3 k-mesh): 13 s (bands at 3 k-points) and 17 s (bands at 21 k-points) on 4 vCPUs (Intel Xeon).", "HSE06 single point with band energies (10 atoms, 16 k-points, bands at 2 k-points): 18 s on 16 vCPUs (Intel Xeon).", "r²SCAN+SOC single point with band energies (10 atoms, 3×3×3 k-mesh, with a search for the band edges over many further k-points): 8 s on 16 vCPUs (Intel Xeon).", "r²SCAN+SOC single point with independent-particle optics (10 atoms, 4×4×4 k-mesh, 24×24×24 k-mesh for the optics, 216 bands): 9.4 min on 16 vCPUs (Intel Xeon).", "r²SCAN single point with independent-particle optics (10 atoms, 4×4×4 k-mesh, 24×24×24 k-mesh for the optics, 108 bands): 90 s on 16 vCPUs (Intel Xeon).", "r²SCAN single point with independent-particle optics (10 atoms, 4×4×4 k-mesh, 108 bands, k·p interpolation between the k-points): 64 s on 4 vCPUs (Intel Xeon).", "Together these used 3.1 vCPU-hours."]}}